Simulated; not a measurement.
{"formula": "C9H16B9NO", "space_group": "P-1", "property": "spin–orbit splittings at the band edges", "method": {"name": "r²SCAN with spin–orbit coupling", "program": "dft", "known_error": "In our tests on 11 semiconductors with no atom heavier than tellurium, r²SCAN's split-off energies were typically 5% under the measured ones (in Carrier and Wei, arXiv:cond-mat/0403409), while its gaps are usually too narrow, and its spin splittings have had only one test against measurement (Sakano et al., arXiv:1205.3005)."}, "notes": ["The bands, and so the gap, were made self-consistent with spin–orbit coupling, with no atom moved.", "The crystal has an inversion, which with time reversal keeps every level twofold, so no band's spins are split.", "Coordinates of k are in the reciprocal axes of the conventional cell.", "The remaining notes are on the crystal's structure and ground state.", "In a crystal of molecules, the gap in r²SCAN+rVV10 was typically 35 to 45% narrower than by G₀W₀ in our tests."], "structure": {"cell": {"a": 6.534, "b": 10.076, "c": 10.051, "alpha": 91.6, "beta": 92.28, "gamma": 106.9}, "sites": [["C", "2i", 0.0501, 0.3064, 0.3946], ["C", "2i", 0.1977, 0.4445, 0.3441], ["C", "2i", 0.3105, 0.2308, 0.9593], ["C", "2i", 0.32, 0.9022, 0.2426], ["C", "2i", 0.353, 0.2203, 0.7143], ["C", "2i", 0.3757, 0.8727, 0.371], ["C", "2i", 0.4098, 0.1912, 0.8436], ["C", "2i", 0.4285, 0.8721, 0.1357], ["C", "2i", 0.4594, 0.1874, 0.6074], ["H", "2i", 0.0274, 0.3082, 0.5009], ["H", "2i", 0.0149, 0.0578, 0.3671], ["H", "2i", 0.1387, 0.6043, 0.1654], ["H", "2i", 0.1183, 0.9053, 0.9246], ["H", "2i", 0.1616, 0.5165, 0.6223], ["H", "2i", 0.1929, 0.3762, 0.8771], ["H", "2i", 0.1925, 0.9494, 0.226], ["H", "2i", 0.2643, 0.6382, 0.9194], ["H", "2i", 0.2235, 0.2659, 0.6967], ["H", "2i", 0.2645, 0.527, 0.4187], ["H", "2i", 0.3639, 0.292, 0.2749], ["H", "2i", 0.2932, 0.8986, 0.455], ["H", "2i", 0.3446, 0.8209, 0.6711], ["H", "2i", 0.3854, 0.8938, 0.0355], ["H", "2i", 0.4122, 0.2071, 0.5069], ["H", "2i", 0.5021, 0.4893, 0.1948], ["B", "2i", 0.0473, 0.1661, 0.3145], ["B", "2i", 0.0511, 0.8115, 0.8447], ["B", "2i", 0.071, 0.583, 0.6829], ["B", "2i", 0.1055, 0.4868, 0.1937], ["B", "2i", 0.1251, 0.6537, 0.8477], ["B", "2i", 0.1283, 0.347, 0.0957], ["B", "2i", 0.1731, 0.7643, 0.7099], ["B", "2i", 0.2312, 0.2307, 0.1828], ["B", "2i", 0.3311, 0.4184, 0.2221], ["O", "2i", 0.3307, 0.1739, 0.0728], ["N", "2i", 0.205, 0.324, 0.96]], "relaxed_in": "r²SCAN+rVV10", "starting_structure": "a measured one from the Crystallography Open Database"}, "values": {"r²SCAN_gap_without_the_coupling_eV": 3.08, "r²SCAN_gap_with_the_coupling_eV": 3.08, "valence_top_at": "near k = (−0.46, 0.46, 0.38)", "conduction_bottom_at": "near k = (0.49, −0.08, 0.08)", "valence_spin_splitting_meV": 0, "valence_spin_splitting_coefficient_α_eV_Å": 0, "conduction_spin_splitting_meV": 0, "conduction_spin_splitting_coefficient_α_eV_Å": 0}, "ground_state": {"method": "r²SCAN+rVV10", "program": "dft", "energy_above_hull_meV_per_atom": 229, "magnetic_order": "none"}, "notes_on_the_results": {"notes": ["Without the coupling, neither edge is a threefold level that lies clear of the other bands, so no split-off energy is given.", "The remaining notes are on the crystal's structure and ground state.", "Its volume ends 7% smaller than in the measured structure from which it began. The calculation leaves out thermal and zero-point expansion."]}, "run_times": {"this_property": ["r²SCAN single point, 2 runs (72 atoms): 5 s (16 k-points) and 15 s (72 k-points) on 16 vCPUs (AMD EPYC).", "r²SCAN single point with band energies, 3 runs (72 atoms, 16 k-points): from 13 s (bands at 15 k-points) to 29 s (bands at 46 k-points) on 16 vCPUs, summing to 62 s.", "r²SCAN+SOC single point with band energies (72 atoms, 16 k-points, with a search for the band edges over many further k-points): 48 s on 16 vCPUs (Intel Xeon).", "Together these used 35 vCPU-minutes."]}}